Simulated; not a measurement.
{"formula": "Ba4Sb4Se11", "space_group": "Pnnm", "property": "Bader charges", "method": {"name": "r²SCAN+rVV10, with Bader's analysis of the density", "program": "our DFT code", "known_error": "In our tests on over 100 crystals, our DFT code's and VASP's mean charges of an element differed by 0.01 e in the median, and by about 0.3 e at most, in perchlorates, where our DFT code's match a calculation with all the electrons."}, "notes": ["Sites are numbered by element in the order of the structure's list, and are given only where an element's atoms differ by 0.05 e or more.", "A Bader charge is not an oxidation state: in a salt it's usually smaller, and in an alloy it also counts how the atoms share the space.", "Our own script averages the atoms' charges, and gives any maximum of the density on a bond between two like atoms of a non-metal or metalloid to those atoms.", "The values leave out spin–orbit coupling.", "The remaining notes are on the crystal's structure and ground state.", "The gap in r²SCAN+rVV10 is typically 20 to 30% too narrow, by our tests."], "structure": {"cell": {"a": 8.901, "b": 28.017, "c": 9.232}, "sites": [["Ba", "8h", 0.0693, 0.2089, 0.2479], ["Ba", "8h", 0.1501, 0.5597, 0.2469], ["Sb", "4g", 0.0352, 0.9271, 0], ["Sb", "4g", 0.1365, 0.3388, 0], ["Sb", "4g", 0.3702, 0.8433, 0], ["Sb", "4g", 0.4178, 0.4361, 0], ["Se", "4e", 0, 0, 0.2991], ["Se", "4g", 0.1023, 0.4707, 0], ["Se", "4g", 0.1996, 0.1269, 0], ["Se", "4g", 0.2249, 0.765, 0], ["Se", "4g", 0.294, 0.2616, 0], ["Se", "4g", 0.3485, 0.6184, 0], ["Se", "4g", 0.3953, 0.9733, 0], ["Se", "8h", 0.0401, 0.6757, 0.2209], ["Se", "8h", 0.1795, 0.8838, 0.2052]], "relaxed_in": "r²SCAN+rVV10", "starting_structure": "a calculated one from the Materials Project"}, "values": {"mean_charges_e": {"Ba": 1.48, "Sb": 0.93, "Se": -0.88}, "charges_of_unlike_sites_e": {"Sb1": 0.87, "Sb2": 0.89, "Sb3": 0.97, "Sb4": 1.0, "Se1": -0.81, "Se2": -0.75, "Se3": -1.02, "Se4": -0.98, "Se5": -1.02, "Se6": -1.0, "Se7": -0.72, "Se8": -0.88, "Se9": -0.79}, "mean_basin_volumes_Å3": {"Ba": 27.6, "Sb": 24.6, "Se": 33.4}}, "ground_state": {"method": "r²SCAN+rVV10", "program": "our DFT code", "energy_above_hull_meV_per_atom": 0, "magnetic_order": "none"}, "run_times": {"this_property": ["Our DFT code, r²SCAN+rVV10 single point with Bader charges (76 atoms, 18 k-points): 5.9 min on 16 vCPUs (Intel Xeon)."]}}